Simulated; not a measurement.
{"formula": "NaCa2RuO6", "space_group": "P2_1/c", "property": "magnetic ground state among collinear orders", "method": {"name": "r²SCAN", "program": "dft", "known_error": "On oxides and halides that come out as metals without a U in our tests, it told rightly whether a magnet has a net moment or is an antiferromagnet in 25 of 44, and gave moments to 32 of 38 that have no magnetic order. Its competing phases and elements may have used any of our builds. Put on one zero, their energies agreed within 0.13 meV per atom in nine of ten, but about one magnetic run in fifty ended in another state."}, "notes": ["The moments are spins alone, and a site's is that within a sphere whose radius is about 0.4 of its atom's shortest bond. That holds only a third to three quarters of a 4d or 5d ion's spin.", "A label such as O1 counts that element's sites, in the structure's order.", "The polarisation is averaged over about 0.1 eV.", "Without a U, r²SCAN can turn an insulating oxide or halide with moments into a metal.", "r²SCAN can give a metal moments that are too large, or that the real one lacks, and can choose the wrong order."], "caution": "Some of these results are doubtful; see the notes after them.", "values": {"magnetic_order": "ferromagnetic", "kind_of_order_is_decided_in_this_method": true, "net_moment_μB_per_formula_unit": 1.0, "magnetisation_T": 0.095, "site_moments_μB": {"Ru": 0.54, "O1": 0.06, "O2": -0.03, "O3": 0.07}, "spin_polarisation_at_fermi_level_percent": 100, "whole_band_gap_of_the_insulating_spin_eV": 1.15, "list_of_orders": [{"order": "parallel spins", "energy_meV_per_magnetic_atom": 0}, {"order": "spins opposed in none of the Ru–Ru pairs at 5.42 Å, half at 5.52 Å and none at 5.79 Å", "energy_meV_per_magnetic_atom": 10.0}, {"order": "spins opposed in all of the Ru–Ru pairs at 5.42 Å, all at 5.52 Å and none at 5.79 Å", "energy_meV_per_magnetic_atom": 10.2}, {"order": "spins opposed in half of the Ru–Ru pairs at 5.42 Å, 1/4 at 5.52 Å and half at 5.79 Å", "energy_meV_per_magnetic_atom": 11.0}]}, "structure": {"cell": {"a": 5.418, "b": 5.793, "c": 9.394, "beta": 123.8}, "sites": [["Na", "2a", 0, 0, 0], ["Ca", "4e", 0.2194, 0.0734, 0.7414], ["Ru", "2d", 0.5, 0, 0.5], ["O", "4e", 0.1635, 0.1712, 0.45], ["O", "4e", 0.2746, 0.7289, 0.4306], ["O", "4e", 0.3928, 0.0497, 0.274]], "relaxed_in": "r²SCAN", "starting_structure": "a calculated one from the Alexandria database"}, "ground_state": {"method": "r²SCAN", "program": "dft", "energy_above_hull_meV_per_atom": 57}, "notes_on_the_results": {"notes": ["By their coarse meshes of k-points, the list's energies can be several meV off.", "This is the lowest state found from ten collinear starts. The list's distances and energies, per Ru, are from rougher runs with fewer k-points, on the structure relaxed from parallel spins. With the two compared states relaxed and with the full k-points, the best other state (spins opposed in all of the pairs at 5.42 Å, all at 5.52 Å and none at 5.79 Å) lies 7.6 meV per Ru higher. The list leaves out further states, from +12.3 up.", "It is a half-metal, with its gap in the minority spin.", "The ground state leaves out spin–orbit coupling, which is strong on Ru, and can change or remove the moments, and with them the order and any gap."]}}